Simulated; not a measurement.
{"formula": "Hf2Fe2Si2C", "space_group": "C2/m", "property": "orbital make-up of the electronic states", "method": {"name": "r²SCAN, with Löwdin's projections of the states", "program": "our DFT code", "known_error": "In our tests on 61 crystals, our DFT code and VASP agreed within 0.05 eV on a centre and 1 point on a share nine times in ten, but another choice of orbitals often changes a share by 10 to 60% of itself, and typically moves a centre by 0.1 eV, or by 0.3 for an early metal's d and 0.7 for a metal's p."}, "notes": ["Our DFT code projects the states on free atoms' orbitals, made orthogonal by Löwdin's method, and our own script averages over energy, so counts and shares are approximate.", "A shell's centre is the mean energy of the middle 80% of its filled states, over all its element's atoms, and its marks are the means around their 10% and 90% points. Its count includes its share of the bonds, so a formally empty shell has one too.", "Energies are from the Fermi level, and states are counted down to −12 eV, or −17 for Hf 5d, Si 3p and C 2p. A shell may have gaps between its marks, so its centre is a mean and needn't be a level. Weight in a distant band can pull a mark far out, and the centre too.", "Densities of states are of both spins, and are converged to about 5%, except beside narrow peaks and in dips. Those at the Fermi level are averaged over about 0.1 eV, so beside a steep edge they take in its tail.", "The rest of the states lies in shells that aren't named, such as most elements' outer s, or in no orbital, as between the atoms. Most metals' empty p shells aren't projected on, so their neighbours' counts and shares take in part of that weight.", "These states are calculated without spin–orbit coupling, which would split Hf 5d.", "The remaining notes are on the crystal's structure and ground state.", "r²SCAN puts the magnetic metals Cr, Fe and Co too low in energy beside many of their compounds, so one that has been made can seem unstable, most of all where that element is among its competing phases."], "caution": "The crystal's structure or ground state is in some doubt; see the notes after the results.", "structure": {"cell": {"a": 10.012, "b": 3.678, "c": 6.372, "beta": 127.84}, "sites": [["Hf", "4i", 0.4378, 0, 0.7055], ["Fe", "4i", 0.2062, 0, 0.0974], ["Si", "4i", 0.1515, 0, 0.6897], ["C", "2a", 0, 0, 0]], "relaxed_in": "r²SCAN", "starting_structure": "a calculated one from the Alexandria database"}, "values": {"filled_shells": {"Hf 5d": {"electrons_per_atom": 3.1, "centre_eV": -3.25, "lower_mark_eV": null, "upper_mark_eV": -0.6}, "Fe 3d": {"electrons_per_atom": 6.9, "centre_eV": -2.48, "lower_mark_eV": -5.1, "upper_mark_eV": -0.7}, "Si 3p": {"electrons_per_atom": 3.0, "centre_eV": -4.17, "lower_mark_eV": -7.3, "upper_mark_eV": -2.1}, "C 2p": {"electrons_per_atom": 3.2, "centre_eV": -4.91, "lower_mark_eV": -6.4, "upper_mark_eV": -2.8}}, "states_at_the_fermi_level_per_eV_per_atom": 0.35, "mean_states_per_eV_per_atom_in_ranges_from_the_fermi_level": {"−1.5 to 0 eV": 0.6, "−0.3 to 0 eV": 0.32, "0 to 0.3 eV": 0.51, "0 to 1.5 eV": 0.54}, "shares_at_the_fermi_level_percent": {"Fe 3d": 49, "Hf 5d": 35, "Si 3p": 7, "C 2p": 3, "the rest": 5}, "states_at_the_fermi_level_per_eV_per_atom_of_its_element": {"Hf 5d": 0.43, "Fe 3d": 0.6, "Si 3p": 0.09, "C 2p": 0.067}}, "ground_state": {"method": "r²SCAN", "program": "our DFT code", "energy_above_hull_meV_per_atom": 127, "magnetic_order": "antiferromagnetic"}, "notes_on_the_results": {"notes": ["Part of Hf 5d lies far down, among the s bands, which pull its lower mark down to −8.5 eV, so that isn't given as a value.", "Within 1.5 eV of the Fermi level the density of states, per eV and atom and averaged over about 0.1 eV, is highest (0.90) at −1.00 eV. It stays above half of that from −2.53 to −0.33 eV, which reaches beyond those 1.5 eV. Within 1.5 eV of the Fermi level it is lowest (0.30) at −0.10 eV.", "The remaining notes are on the crystal's structure and ground state.", "DFT often gives a metal weak moments that the real one lacks, so this one's may not be real."]}, "run_times": {"this_property": ["Our DFT code, r²SCAN single point with density of states (14 atoms, 400 k-points, 2,527-point k-mesh for the density of states, spin-polarised): 3.3 min on 16 vCPUs (AMD EPYC)."]}}